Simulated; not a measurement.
{"formula": "CaRuO3", "space_group": "P6_322", "property": "dielectric response", "method": {"name": "PBEsol+U (U = 3.5 eV on Ru) perturbation theory, at 0 K, in its magnetic order", "program": "dft", "known_error": "In our tests of PBEsol on magnetic insulators, nearly all with a U, the electronic permittivity was typically 17% above the measured one (17 crystals, whose mean errors ran from 5 to 40%), and the static one typically 15% off, mostly too high, and at worst by about 43% (19, many measured at room temperature), but no tested crystal had a moment on a 4d or 5d metal."}, "notes": ["HSE06, or a U, can also open a gap in a crystal that is really a metal, and an insulator's response then doesn't apply to it.", "The indices and the reflectance, at normal incidence, hold well below the gap and above the vibrations, and the polarisability is by Clausius and Mossotti's relation. A single permittivity is a mean over directions, and the single index and the reflectance follow from the mean electronic permittivity. The principal indices are listed lowest first, and the birefringence is their spread.", "Tensors have x along a and y in the plane of a and b.", "The listed frequencies are harmonic, at Γ and transverse, with each degenerate set given once. Stability away from Γ wasn't calculated.", "The static permittivity is for a cell that keeps its shape, so it leaves out any part from a piezoelectric strain.", "The remaining notes are on the crystal's structure and ground state.", "Without a U, r²SCAN can turn an insulating oxide or halide with moments into a metal.", "r²SCAN can give a metal moments that are too large, or that the real one lacks, and can choose the wrong order."], "caution": "Some of these results are doubtful; see the notes after them.", "structure": {"cell": {"a": 5.505, "c": 5.085}, "sites": [["Ca", "2c", "1/3", "2/3", 0.25], ["Ru", "2b", 0, 0, 0.25], ["O", "6g", 0.7191, 0, 0]], "relaxed_in": "r²SCAN", "starting_structure": "a calculated one from the Open Quantum Materials Database"}, "values": {"static_permittivity": 14.2, "electronic_permittivity": 7.75, "ionic_permittivity": 6.45, "refractive_index": 2.78, "principal_refractive_indices": [2.077, 2.107, 3.807], "birefringence": 1.731, "reflectance_below_the_gap": 0.222, "electronic_polarisability_Å3_per_formula_unit": 11.0, "static_permittivity_tensor": [[22.9, 0, 0], [0, 10.1, 0], [0, 0, 9.52]], "electronic_permittivity_tensor": [[14.5, 0, 0], [0, 4.31, 0], [0, 0, 4.44]], "born_charges_e": [{"site": "Ca1", "mean": 2.62, "tensor": [[1.99, 0.25, 0], [0.03, 2.93, 0], [0, 0, 2.94]]}, {"site": "Ca2", "mean": 2.82, "tensor": [[2.46, -0.11, 0], [0.04, 3.02, 0], [0, 0, 2.98]]}, {"site": "Ru1", "mean": 3.43, "tensor": [[6.53, -0.31, 0], [-0.46, 1.53, 0], [0, 0, 2.23]]}, {"site": "Ru2", "mean": 2.98, "tensor": [[4.91, 0.54, 0], [0.31, 2.43, 0], [0, 0, 1.6]]}, {"site": "O1", "mean": -2.06, "tensor": [[-2.87, -0.59, -0.33], [-0.28, -2.34, 0.06], [-0.23, 0, -0.95]]}, {"site": "O2", "mean": -1.89, "tensor": [[-2.41, 0.28, -0.14], [0.23, -1.3, 0.61], [0.02, 0.56, -1.95]]}, {"site": "O3", "mean": -1.98, "tensor": [[-2.65, -0.39, 0.47], [-0.12, -1.31, -0.63], [0.19, -0.6, -1.97]]}], "infrared_active_frequencies_cm-1": [52, 59, 74, 90, 108, 120, 126, 175, 180, 190, 194, 202, 203, 211, 226, 227, 236, 243, 257, 279, 284, 322, 326, 330, 347, 359, 393, 396, 434, 435, 454, 458, 458, 462, 504, 543, 547, 582, 582, 584, 586, 591, 593, 659], "permittivity_that_each_adds": [0.0, 0.01, 0.0, 0.11, 0.35, 0.02, 0.21, 0.0, 0.06, 0.46, 0.0, 0.03, 0.14, 0.0, 0.46, 1.17, 0.1, 0.0, 0.03, 0.0, 0.15, 0.0, 0.02, 0.0, 0.0, 0.03, 0.1, 0.14, 0.0, 0.33, 1.66, 0.01, 0.01, 0.05, 0.0, 0.0, 0.01, 0.2, 0.27, 0.0, 0.17, 0.13, 0.04, 0.0], "other_optical_frequencies_cm-1": [130, 183, 199, 221, 293, 321, 355, 442, 461, 484, 564, 659, 662], "highest_polar_longitudinal_frequency_cm-1": 674}, "ground_state": {"method": "r²SCAN", "program": "dft", "energy_above_hull_meV_per_atom": 66, "magnetic_order": "antiferromagnetic", "kind_of_order_is_decided_in_this_method": false}, "notes_on_the_results": {"notes": ["In r²SCAN the gap is under 0.3 eV, so the crystal was relaxed again in PBEsol+U, with a U of 3.5 eV on Ru. These results are for that crystal, and the structure that is given is the one from which it began. The new cell is 0.7% smaller, with the space group P2_12_12, and its gap on the k-mesh is 0.49 eV. Any axes, sites and symmetries in these results are that group's.", "The least direct gap is only 0.83 eV in PBEsol+U, whose gaps are usually too narrow, so the electronic permittivity and the figures that follow from it may be too large. In our tests r²SCAN's ε∞ was 7% above measurement in GaAs, but 29% in Cu₂O, whose band edge has d states.", "Of the 6.45 that the ions add to the mean permittivity, 1.66 comes from the vibration at 454 cm⁻¹ (kinetic energy 77% O and 21% Ru) and 1.17 from that at 227 cm⁻¹ (77% Ca and 15% Ru). The lowest vibration that adds 0.1 or more is at 90 cm⁻¹ (39% Ru, 37% Ca and 24% O), and adds 0.11. The polar vibrations' mean frequency, weighted by what each adds and taken over inverse squares, is 226 cm⁻¹.", "The lowest optical vibration's kinetic energy is 63% Ru and 37% O, and the highest one's 97% O.", "In PBEsol+U the crystal relaxed again into space group P2_12_12. So the given structure's own values may differ.", "The crystal has no gap in r²SCAN, and a separate run found one of 0.94 eV in HSE06. That gap is from a start with the d or f orbitals filled another way, which ends 13 meV per atom below the usual start, with no atom moved. A run from such a start needn't keep the magnetic order.", "With so narrow a gap the electronic permittivity can be far off.", "The remaining notes are on the crystal's structure and ground state.", "The crystal lies 66 meV per atom above another structure of this formula, a measured one (COD 1533864) in space group Pnma.", "The magnetic order is undecided, since the lowest states are too close to rank with confidence.", "The ground state leaves out spin–orbit coupling, which is strong on Ru, and can change or remove the moments, and with them the order and any gap."]}, "run_times": {"this_property": ["PBEsol+U single point, 17 runs (20 atoms, spin-polarised): from 20 s (18 k-points, light settings) to 58 s (36 k-points) on 4 vCPUs (AMD EPYC), summing to 9.2 min.", "PBEsol+U single point, 2 runs (20 atoms, spin-polarised): 33 s (144 k-points) and 44 s (150 k-points) on 16 vCPUs (AMD EPYC).", "PBEsol+U search for the lowest filling of the orbitals, 3 runs (20 atoms, 12 k-points, spin-polarised, light settings): 24 s to 5.4 min each on 4 vCPUs (AMD EPYC), summing to 9.7 min.", "PBEsol+U relaxation, 2 runs (20 atoms, 72 k-points, spin-polarised): 37 s (6 steps) and 46 s (7 steps) on 16 vCPUs (AMD EPYC).", "PBEsol+U single point with band energies, 2 runs (20 atoms, 150 k-points, spin-polarised): 40 s (bands at 34 k-points) and 1.7 min (bands at 160 k-points) on 16 vCPUs (AMD EPYC).", "PBEsol+U DFPT Γ-point phonons, permittivity and Born charges with their ground state (20 atoms, 90 k-points, 480-point k-mesh for the field's response in a reduced basis, spin-polarised): 62 min on 16 vCPUs (AMD EPYC).", "Together these used 19 vCPU-hours."]}}